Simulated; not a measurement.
{"formula": "Cs2ScGaS4", "space_group": "Fddd", "property": "electric field gradients and quadrupole couplings", "method": {"name": "r²SCAN+rVV10", "program": "dft", "known_error": "In our tests on 74 crystals, 83 quadrupole couplings of various elements lay typically 10% from the measured ones, and within 25% four times in five, though small ones can be far off."}, "notes": ["The gradients are for atoms at rest. Vzz is the tensor's principal value of largest size. A coupling is the size of eQVzz/h, for the isotope's tabulated quadrupole moment Q (Stone, IAEA, INDC(NDS)-0833, 2021).", "The remaining notes are on the crystal's structure and ground state.", "The gap in r²SCAN+rVV10 is typically 20 to 30% too narrow, by our tests."], "values": {"sites": {"Cs": {"Vzz_1e21_V_per_m2": 7.78, "asymmetry": 0.52, "isotope": "133Cs", "quadrupole_coupling_size_MHz": 0.645, "highest_NQR_line_MHz": 0.134}, "Sc": {"Vzz_1e21_V_per_m2": -1.82, "asymmetry": 0.51, "isotope": "45Sc", "quadrupole_coupling_size_MHz": 9.69, "highest_NQR_line_MHz": 2.02}, "Ga": {"Vzz_1e21_V_per_m2": -2.56, "asymmetry": 0.25, "Vzz_axis": "along a", "isotope": "69Ga", "quadrupole_coupling_size_MHz": 10.6, "highest_NQR_line_MHz": 5.34}, "S": {"Vzz_1e21_V_per_m2": 9.89, "asymmetry": 0.16, "isotope": "33S", "quadrupole_coupling_size_MHz": 16.6, "highest_NQR_line_MHz": 8.33}}}, "structure": {"origin_choice": 2, "cell": {"a": 5.927, "b": 13.844, "c": 24.885}, "sites": [["Cs", "16g", 0.125, 0.125, 0.3018], ["Sc", "8a", 0.125, 0.125, 0.125], ["Ga", "8b", 0.125, 0.125, 0.625], ["S", "32h", 0.1087, 0.2802, 0.8237]], "relaxed_in": "r²SCAN+rVV10", "starting_structure": "a calculated one from the Alexandria database"}, "ground_state": {"method": "r²SCAN+rVV10", "program": "dft", "energy_above_hull_meV_per_atom": 86, "magnetic_order": "none"}, "notes_on_the_results": {"notes": ["By Löwdin's projections, Ga's p orbital along the axis of Vzz holds 0.63 electrons, and the two across it 0.59 each on average. These counts move charge from anions to cations, so they compare only between sites with like neighbours, and to about 0.03 electron. In our tests an imbalance of under 0.2 electron followed the gradient poorly."]}, "run_times": {"this_property": ["r²SCAN+rVV10 single point with electric field gradients (16 atoms, 80 k-points): 17 s on 16 vCPUs (Intel Xeon).", "r²SCAN+rVV10 single point (16 atoms, 80 k-points): 22 s on 16 vCPUs (Intel Xeon).", "Together these used 10 vCPU-minutes."]}}